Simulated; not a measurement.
{"formula": "Tb6Br7", "space_group": "C2/m", "property": "relaxed structure and formation energy", "method": {"name": "r²SCAN+rVV10", "program": "our DFT code", "known_error": "On compounds with a large volume per atom in our tests, it missed measured formation enthalpies by 0.06 eV per atom and volumes by 1.7% on average. Its competing phases and elements may have used any of our builds. Put on one zero, their energies agreed within 0.13 meV per atom in nine of ten, but about one magnetic run in fifty ended in another state."}, "notes": ["A learned potential took the relaxation's first steps, and DFT finished it. No distortion of lower symmetry was looked for, except any that an order of spins or orbitals brings, so the crystal may be unstable against one.", "The hull is built from a list of measured and predicted phases of these elements, in the same method. Most of those were relaxed by a learned potential and then loosely by DFT, which in a few left the potential's cell as it was.", "The states at the Fermi level are averaged over about 0.1 eV.", "A label such as Tb1 counts that element's sites, in the structure's order.", "Our list of phases has no other structure of this formula, so none was compared.", "Tb is calculated as trivalent, with its 4f electrons held in the core, so their moment and levels are left out. Its PAW file is pslibrary's, regenerated with an added f projector that was set by agreement with VASP.", "Holding 4f in the core leaves false steps in formation energy from one lanthanide to the next. The energy above the hull mostly cancels these steps. A frozen 4f shell overstates the lanthanides' contraction.", "Without a U, r²SCAN+rVV10 can turn an insulating oxide or halide with moments into a metal.", "r²SCAN+rVV10 can give a metal moments that are too large, or that the real one lacks, and can choose the wrong order."], "caution": "Some of these results are doubtful; see the notes after them.", "values": {"formation_energy_eV_per_atom": -1.53, "energy_above_hull_meV_per_atom": 58, "band_gap_eV": 0.0, "states_at_fermi_level_per_eV_per_atom": 0.29, "unenhanced_sommerfeld_coefficient_mJ_per_K2_per_mol_of_atoms": 0.69, "density_g_per_cm3": 6.55, "volume_Å3_per_atom": 29.5, "magnetic_order_without_4f_moments": "antiferromagnetic", "kind_of_order_is_decided_in_this_method": true, "net_moment_without_4f_moments_μB_per_formula_unit": 0.0, "dimensions_of_bonding": 3, "is_polar": false, "nearest_neighbours_Å": {"Tb–Br": 2.81}, "neighbours": {"Tb1": "3 Br (1 at 2.94 and 2 at 2.99 Å) and 9 Tb at 3.51 to 3.79 Å", "Tb2": "5 Br (2 at 2.87, 2 at 2.95 and 1 at 3.11 Å) and 4 Tb (2 at 3.52 and 2 at 3.55 Å)", "Tb3": "4 Br (1 at 2.81, 1 at 2.94 and 2 at 3.00 Å) and 7 Tb at 3.52 to 3.79 Å", "Br1 and Br3": "4 Tb at 2.94 to 3.11 Å", "Br2": "3 Tb (2 at 2.87 and 1 at 2.94 Å)", "Br4": "3 Tb (1 at 2.81 and 2 at 2.99 Å)"}, "lowest_mixture_of_other_formulas": [{"formula": "Tb2Br3", "space_group": "C2/m", "share_of_atoms": 0.897, "formation_energy_eV_per_atom": -1.769, "structure_is_by_analogy": true}, {"formula": "Tb", "space_group": "R-3m", "share_of_atoms": 0.103, "formation_energy_eV_per_atom": -0.006, "lies_below_the_elements_reference": true, "structure_is_from": "the Materials Project"}], "energy_above_that_mixture_meV_per_atom": 58}, "measured": ["Measured: volume 29.15 Å³/atom (diffraction)."], "structure": {"cell": {"a": 21.132, "b": 3.791, "c": 11.585, "beta": 124.27}, "sites": [["Tb", "4i", 0.1788, 0, 0.858], ["Tb", "4i", 0.2711, 0, 0.3381], ["Tb", "4i", 0.3754, 0, 0.9425], ["Br", "2a", 0, 0, 0], ["Br", "4i", 0.1064, 0, 0.5548], ["Br", "4i", 0.3334, 0, 0.6537], ["Br", "4i", 0.4512, 0, 0.2345]], "relaxed_in": "r²SCAN+rVV10", "before_relaxation": {"source": "a calculated one from the Materials Project", "space_group": "C2/m", "cell": {"a": 21.045, "b": 3.796, "c": 11.773, "beta": 123.86}, "sites": [["Tb", "4i", 0.1809, 0, 0.8565], ["Tb", "4i", 0.2706, 0, 0.3432], ["Tb", "4i", 0.3715, 0, 0.9375], ["Br", "2a", 0, 0, 0], ["Br", "4i", 0.1058, 0, 0.5573], ["Br", "4i", 0.3351, 0, 0.6534], ["Br", "4i", 0.4472, 0, 0.2272]]}}, "notes_on_the_results": {"notes": ["Its only moments lie outside the 4f shells of Tb. The real crystal's order would be set by the 4f moments, which are left out.", "Through its 3 Br, Tb1 shares corners with 6 Tb (Tb–Br–Tb 75 to 79°). Through its 5 Br, Tb2 shares edges with 4 Tb, and corners with 5 Tb (Tb–Br–Tb 73 to 174°). Through its 4 Br, Tb3 shares an edge with 1 Tb, and corners with 9 Tb (Tb–Br–Tb 73 to 180°).", "The formation energy is relative to hcp Tb (taken without spin, though weak 5d moments would lower that metal by about 20 meV per atom in r²SCAN with 4f frozen) and solid Br₂.", "The relaxed crystal is itself among the listed phases, one from the Materials Project, and the Materials Project or the COD lists a sample in its space group.", "It has no gap, as the valence and conduction bands overlap, by at least 0.53 eV."]}, "run_times": {"relaxation_and_ground_state": ["Our DFT code, r²SCAN+rVV10 single point (13 atoms, 24 k-points, spin-polarised): 47 s on 4 vCPUs (AMD EPYC).", "Our DFT code, r²SCAN+rVV10 single point, 20 runs: from 7 s (13 atoms, 81 k-points, light settings) to 2.0 min (13 atoms, 384 k-points, spin-polarised) on 16 vCPUs, summing to 15 min.", "Our DFT code, r²SCAN+rVV10 relaxation, 3 runs (spin-polarised): from 36 s to 58 s (both of those: 13 atoms, 120 k-points, 6 steps) on 16 vCPUs (AMD EPYC), summing to 2.5 min.", "Our DFT code, r²SCAN+rVV10 single point with band energies, 3 runs (26 atoms, 192 k-points, spin-polarised): from 94 s (bands at 9 k-points) to 4.2 min (bands at 102 k-points) on 16 vCPUs (AMD EPYC), summing to 8.0 min.", "Together these used 6.8 vCPU-hours."]}}